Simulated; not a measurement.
{"material": "amorphous BaO on monolayer WS₂", "family": "amorphous insulators on monolayer channels", "design": {"channel": "WS2", "host": "Ba", "guest": null, "share": 0.4, "nitrogen": 0}, "what": "one periodic stack of amorphous BaO and monolayer WS₂, with two interfaces", "formula": "Ba49W12H8O53S24", "method": "A stack is periodic, with one perfect trigonal prismatic sheet of 12 formula units between the two faces of a film of the insulator. The film was melted and quenched alone by the learned potential PET-MAD, with every mass set to 25 u, and four hydrogens on each face, which extra anions balance (two H₂O in an oxide). Restraints kept it within 21 Å, the anions apart, and each hydrogen on an anion near its face. That potential, with D3's dispersion, laid the sheet on the film and set the stack's height. Then r²SCAN+rVV10 relaxed its atoms for up to about eight steps at Γ, and r²SCAN at one other k-point lined up the sheet and the film's middle by the potentials at their atoms. The insulator's edges are medians over 6 cells of the glass alone, which PET-MAD quenched and r²SCAN relaxed. They are from PBE0 with 1/ε∞ of exact exchange, in one snapshot of PET-MAD's zero-point and 300 K vibrations. The sheet is cut from the 2H crystal, as r²SCAN+rVV10 relaxes that. Its edges are the free sheet's in HSE06, each moved as spin–orbit coupling moves r²SCAN's. The code is our DFT code, but for the crystal, the spin–orbit shifts and the glass's ε∞, which are VASP's.", "check_against_measurements": {"summary": "This method failed its check, against 20 barriers for holes by photoemission on MoS₂ and WS₂ of one or more layers. A change of insulator was 1.31 eV off (root mean square), where 0.5 was allowed and predicting no change gives 1.28. The values were 1.0 eV off, and the worst, one each of TiO₂ and ZnO, 2.5 eV. Three changes of channel on silica were 0.95 eV off, against 0.57. Six conduction edges by internal photoemission were from 0.4 eV too low to 1.4 eV too high. These figures are from before hydrogen was tethered to the anions in the melt. The channel's gap, which the barrier for electrons subtracts, is unchecked, as are the density, the permittivity and the bonds.", "properties": {}}, "caveats": ["The barriers rest on the dipoles of the film's faces, which the potential and the assumed amount of hydrogen set, and the standard errors leave that out. The potential feels no long-range field, and nothing keeps a film unpolarised. So a stack's barriers are for the film's middle, between faces whose own can differ by 2 eV. An insulator that is grown on a sheet may meet it quite differently, and its screening of the sheet's gap isn't included.", "A stack has a gap if r²SCAN gives it over 0.3 eV at its one k-point. The others are averaged in, and the mean is unsound if they are the majority.", "By our own rule, a cell is partly crystallised if its cations' strongest Bragg peak is over half a perfect crystal's. Glassy ones have 0.15 to 0.4 of it, and some lie between.", "The hybrid's gaps of these glasses can miss those of real films by about 2 eV either way. Silica's is 9.9 eV against a measured 8.9 (Afanas'ev and Stesmans, 2000).", "The quick quench leaves defects in some films, such as molecules of water, or silicon with under four anions."], "this_stack": {"electron_barrier_ev": null, "hole_barrier_ev": null, "r2scan_gap_at_one_k_point_ev": 0.059}, "mean_of_all_stacks": {"electron_barrier_ev": null, "hole_barrier_ev": null, "percent_with_a_gap": 14.286}, "partly_crystallised": false, "strongest_bragg_peak_of_the_cations": 0.431, "closest_pair_across_without_hydrogen": {"atoms": "S–O", "angstrom": 3.0}, "hydrogens_on_no_anion": 0, "quench_ps": 15.3, "structure_from_learned_potential": {"lattice_angstrom": [[10.97, 0.0, 0.0], [-5.485, 9.5, 0.0], [0.0, 0.0, 28.665]], "sites_fractional": [["W", 0.154, 0.6561, 0.0531], ["S", 0.8205, 0.3233, 0.9992], ["S", 0.8217, 0.3239, 0.1082], ["W", 0.3203, 0.9894, 0.053], ["S", 0.9875, 0.6555, 0.9988], ["S", 0.9884, 0.657, 0.1079], ["W", 0.1526, 0.1549, 0.0534], ["S", 0.8207, 0.8238, 0.9998], ["S", 0.8209, 0.8228, 0.1077], ["W", 0.3221, 0.4921, 0.0536], ["S", 0.9881, 0.1574, 0.9985], ["S", 0.9877, 0.1572, 0.1082], ["W", 0.4875, 0.822, 0.0532], ["S", 0.1545, 0.4894, 0.999], ["S", 0.1547, 0.4905, 0.1077], ["W", 0.489, 0.3231, 0.0538], ["S", 0.1541, 0.9898, 0.9983], ["S", 0.1544, 0.9891, 0.1074], ["W", 0.6526, 0.6558, 0.0537], ["S", 0.3205, 0.3226, 0.0002], ["S", 0.3215, 0.3244, 0.1071], ["W", 0.8218, 0.9912, 0.0534], ["S", 0.4879, 0.6567, 0.9986], ["S", 0.4871, 0.6567, 0.1083], ["W", 0.6551, 0.1571, 0.0536], ["S", 0.321, 0.8224, 0.9986], ["S", 0.3201, 0.823, 0.1071], ["W", 0.8211, 0.4897, 0.0537], ["S", 0.4879, 0.1557, 0.9994], ["S", 0.487, 0.1553, 0.1081], ["W", 0.9884, 0.823, 0.0533], ["S", 0.6543, 0.4898, 0.9993], ["S", 0.6545, 0.4901, 0.1083], ["W", 0.9874, 0.323, 0.0535], ["S", 0.6546, 0.9902, 0.999], ["S", 0.6539, 0.9896, 0.1075], ["O", 0.6746, 0.1478, 0.8117], ["O", 0.1126, 0.2945, 0.3995], ["Ba", 0.1726, 0.2716, 0.5822], ["O", 0.6441, 0.8241, 0.617], ["O", 0.8003, 0.9526, 0.3874], ["Ba", 0.519, 0.1993, 0.4125], ["O", 0.2545, 0.1135, 0.3846], ["Ba", 0.4116, 0.8658, 0.7661], ["O", 0.6509, 0.465, 0.8501], ["O", 0.9752, 0.4682, 0.5565], ["Ba", 0.1994, 0.8673, 0.408], ["Ba", 0.319, 0.0403, 0.5394], ["O", 0.2244, 0.9827, 0.7579], ["O", 0.4483, 0.9665, 0.4577], ["Ba", 0.8158, 0.6796, 0.8994], ["Ba", 0.8551, 0.8729, 0.4666], ["Ba", 0.2052, 0.6311, 0.8813], ["Ba", 0.4989, 0.9408, 0.6298], ["O", 0.2745, 0.8096, 0.5761], ["O", 0.9226, 0.8481, 0.6948], ["O", 0.4365, 0.2878, 0.4904], ["O", 0.9638, 0.7694, 0.3672], ["Ba", 0.9985, 0.3518, 0.2341], ["O", 0.4302, 0.5988, 0.3646], ["O", 0.9627, 0.3603, 0.8951], ["O", 0.378, 0.883, 0.8573], ["Ba", 0.6314, 0.9793, 0.8742], ["O", 0.6045, 0.1505, 0.5765], ["Ba", 0.4863, 0.53, 0.4474], ["O", 0.9476, 0.1026, 0.5231], ["O", 0.1511, 0.6145, 0.2164], ["Ba", 0.5313, 0.8712, 0.3775], ["O", 0.2919, 0.7871, 0.3217], ["O", 0.5244, 0.0896, 0.7004], ["O", 0.9428, 0.9641, 0.8747], ["Ba", 0.5277, 0.6566, 0.6884], ["O", 0.2207, 0.0863, 0.6215], ["O", 0.1288, 0.2467, 0.2719], ["Ba", 0.1899, 0.1796, 0.7267], ["Ba", 0.8573, 0.552, 0.4185], ["O", 0.6197, 0.8121, 0.7669], ["Ba", 0.4788, 0.2919, 0.6465], ["Ba", 0.8546, 0.4268, 0.8242], ["O", 0.7746, 0.2734, 0.4496], ["Ba", 0.4666, 0.0087, 0.2676], ["Ba", 0.1811, 0.1797, 0.4602], ["Ba", 0.6854, 0.3636, 0.2938], ["Ba", 0.022, 0.024, 0.3353], ["Ba", 0.8528, 0.2048, 0.3717], ["Ba", 0.8683, 0.8711, 0.7806], ["O", 0.6039, 0.8469, 0.2896], ["Ba", 0.6754, 0.3663, 0.5237], ["O", 0.5112, 0.4271, 0.7265], ["O", 0.1139, 0.603, 0.4387], ["Ba", 0.1901, 0.9512, 0.844], ["Ba", 0.7133, 0.7152, 0.3354], ["O", 0.0189, 0.6034, 0.6555], ["O", 0.3178, 0.237, 0.8292], ["Ba", 0.8351, 0.3306, 0.6258], ["O", 0.5812, 0.771, 0.4868], ["Ba", 0.6765, 0.0374, 0.5068], ["O", 0.1029, 0.9015, 0.49], ["Ba", 0.8034, 0.5772, 0.6927], ["O", 0.8479, 0.3935, 0.7353], ["Ba", 0.9024, 0.9798, 0.6253], ["Ba", 0.0243, 0.3673, 0.4858], ["Ba", 0.0974, 0.2565, 0.8499], ["O", 0.3732, 0.4585, 0.6284], ["Ba", 0.4692, 0.5448, 0.8105], ["Ba", 0.1674, 0.5306, 0.3642], ["O", 0.208, 0.5099, 0.8046], ["O", 0.7308, 0.1726, 0.2239], ["O", 0.8878, 0.8375, 0.2682], ["O", 0.6122, 0.1404, 0.3399], ["O", 0.4917, 0.8291, 0.202], ["Ba", 0.5122, 0.2302, 0.7739], ["Ba", 0.0497, 0.728, 0.2794], ["Ba", 0.5618, 0.6114, 0.5628], ["O", 0.6058, 0.728, 0.881], ["Ba", 0.7583, 0.9283, 0.2222], ["Ba", 0.7704, 0.1278, 0.7351], ["Ba", 0.1045, 0.4726, 0.7232], ["O", 0.9935, 0.2366, 0.6547], ["O", 0.9896, 0.1323, 0.7724], ["Ba", 0.1712, 0.8692, 0.6767], ["O", 0.2908, 0.4742, 0.517], ["Ba", 0.3419, 0.3324, 0.3351], ["Ba", 0.9786, 0.6926, 0.5564], ["Ba", 0.2085, 0.5814, 0.6119], ["O", 0.3414, 0.4628, 0.8991], ["O", 0.6249, 0.4507, 0.3692], ["O", 0.763, 0.6159, 0.4922], ["O", 0.9513, 0.4441, 0.3062], ["Ba", 0.3192, 0.7214, 0.4965], ["O", 0.2293, 0.9364, 0.2212], ["Ba", 0.2483, 0.1743, 0.212], ["Ba", 0.377, 0.652, 0.2675], ["O", 0.3254, 0.7122, 0.6925], ["O", 0.7, 0.4984, 0.6078], ["Ba", 0.4612, 0.3036, 0.899], ["O", 0.4371, 0.255, 0.2642], ["O", 0.0079, 0.6914, 0.8524], ["H", 0.2154, 0.8731, 0.196], ["H", 0.695, 0.1697, 0.1931], ["H", 0.1885, 0.6542, 0.1865], ["H", 0.4467, 0.8156, 0.1723], ["H", 0.5298, 0.6568, 0.8996], ["H", 0.3351, 0.4732, 0.9322], ["H", 0.9403, 0.9834, 0.9074], ["H", 0.9281, 0.3466, 0.9265]]}, "structure_after_r2scan": {"lattice_angstrom": [[10.97, 0.0, 0.0], [-5.485, 9.5, 0.0], [0.0, 0.0, 28.665]], "sites_fractional": [["W", 0.1412, 0.6515, 0.0561], ["S", 0.8075, 0.3189, 0.002], ["S", 0.8094, 0.3195, 0.1116], ["W", 0.3064, 0.9848, 0.0565], ["S", 0.9748, 0.6516, 0.0019], ["S", 0.9757, 0.652, 0.1114], ["W", 0.1404, 0.1496, 0.0566], ["S", 0.8082, 0.8198, 0.003], ["S", 0.8084, 0.8184, 0.1113], ["W", 0.3099, 0.4863, 0.0562], ["S", 0.9749, 0.1514, 0.0017], ["S", 0.9754, 0.1526, 0.1118], ["W", 0.4757, 0.818, 0.0564], ["S", 0.1414, 0.4844, 0.0015], ["S", 0.1418, 0.484, 0.1103], ["W", 0.4755, 0.318, 0.057], ["S", 0.141, 0.9847, 0.0012], ["S", 0.1415, 0.9845, 0.1115], ["W", 0.6395, 0.6516, 0.0569], ["S", 0.3076, 0.3166, 0.0027], ["S", 0.3081, 0.3184, 0.1111], ["W", 0.8085, 0.9869, 0.0568], ["S", 0.4759, 0.6531, 0.0016], ["S", 0.4739, 0.6516, 0.1115], ["W", 0.643, 0.1525, 0.0569], ["S", 0.3087, 0.8187, 0.0017], ["S", 0.3075, 0.8182, 0.1103], ["W", 0.8089, 0.4853, 0.0569], ["S", 0.4753, 0.1508, 0.0024], ["S", 0.4742, 0.1506, 0.1117], ["W", 0.9766, 0.8192, 0.0567], ["S", 0.6423, 0.4862, 0.0025], ["S", 0.6418, 0.4854, 0.1116], ["W", 0.9737, 0.3177, 0.0563], ["S", 0.6421, 0.986, 0.0019], ["S", 0.6412, 0.9852, 0.1112], ["O", 0.671, 0.1469, 0.8062], ["O", 0.1045, 0.2799, 0.3981], ["Ba", 0.1802, 0.2764, 0.5801], ["O", 0.6521, 0.8214, 0.6154], ["O", 0.7865, 0.9428, 0.3877], ["Ba", 0.5168, 0.1943, 0.4115], ["O", 0.256, 0.1081, 0.3878], ["Ba", 0.4399, 0.8852, 0.7658], ["O", 0.6629, 0.477, 0.8536], ["O", 0.9838, 0.4714, 0.555], ["Ba", 0.1925, 0.8593, 0.4115], ["Ba", 0.3258, 0.04, 0.5396], ["O", 0.2518, 0.0064, 0.7531], ["O", 0.4455, 0.957, 0.4535], ["Ba", 0.8298, 0.6937, 0.8992], ["Ba", 0.8547, 0.8678, 0.4665], ["Ba", 0.2305, 0.6513, 0.8804], ["Ba", 0.5118, 0.9442, 0.6292], ["O", 0.2844, 0.8118, 0.5751], ["O", 0.9378, 0.8604, 0.6932], ["O", 0.4417, 0.2839, 0.4889], ["O", 0.9627, 0.7755, 0.3641], ["Ba", 0.9951, 0.3615, 0.2373], ["O", 0.4367, 0.5974, 0.364], ["O", 0.8989, 0.27, 0.8936], ["O", 0.3898, 0.8953, 0.8572], ["Ba", 0.6555, 0.0033, 0.8724], ["O", 0.6083, 0.15, 0.5737], ["Ba", 0.4934, 0.5277, 0.4477], ["O", 0.9446, 0.0997, 0.5218], ["O", 0.1491, 0.6251, 0.2141], ["Ba", 0.5212, 0.8649, 0.3753], ["O", 0.2891, 0.7765, 0.316], ["O", 0.5537, 0.1157, 0.6944], ["O", 0.9609, 0.9684, 0.8709], ["Ba", 0.5302, 0.6559, 0.6873], ["O", 0.2285, 0.0945, 0.6197], ["O", 0.1754, 0.3265, 0.2723], ["Ba", 0.189, 0.1959, 0.7136], ["Ba", 0.8585, 0.5443, 0.4131], ["O", 0.6253, 0.8055, 0.7661], ["Ba", 0.4905, 0.2919, 0.6448], ["Ba", 0.855, 0.4219, 0.8277], ["O", 0.7735, 0.2722, 0.4477], ["Ba", 0.4586, 0.9984, 0.2643], ["Ba", 0.1839, 0.1786, 0.462], ["Ba", 0.6736, 0.3478, 0.2905], ["Ba", 0.0249, 0.0316, 0.343], ["Ba", 0.845, 0.2005, 0.3726], ["Ba", 0.8792, 0.8905, 0.7765], ["O", 0.6128, 0.8245, 0.2854], ["Ba", 0.6833, 0.3688, 0.5226], ["O", 0.506, 0.4297, 0.7256], ["O", 0.1152, 0.5956, 0.4349], ["Ba", 0.1983, 0.9576, 0.8376], ["Ba", 0.7083, 0.7092, 0.337], ["O", 0.023, 0.608, 0.6534], ["O", 0.3292, 0.2375, 0.8356], ["Ba", 0.8444, 0.3346, 0.6238], ["O", 0.5814, 0.7675, 0.4883], ["Ba", 0.6764, 0.0336, 0.5047], ["O", 0.1042, 0.9022, 0.4902], ["Ba", 0.8127, 0.5855, 0.6925], ["O", 0.8646, 0.4154, 0.7392], ["Ba", 0.909, 0.981, 0.6215], ["Ba", 0.0244, 0.3651, 0.4843], ["Ba", 0.1139, 0.2693, 0.8468], ["O", 0.3766, 0.4601, 0.6271], ["Ba", 0.4889, 0.5572, 0.8103], ["Ba", 0.1695, 0.5181, 0.3608], ["O", 0.2286, 0.5266, 0.8066], ["O", 0.729, 0.1673, 0.2228], ["O", 0.9733, 0.939, 0.2597], ["O", 0.6097, 0.1301, 0.3369], ["O", 0.4912, 0.8245, 0.1974], ["Ba", 0.5085, 0.2333, 0.7711], ["Ba", 0.0582, 0.7413, 0.2804], ["Ba", 0.569, 0.6109, 0.5624], ["O", 0.6185, 0.7445, 0.8845], ["Ba", 0.7609, 0.9344, 0.2212], ["Ba", 0.7906, 0.1557, 0.7312], ["Ba", 0.1207, 0.4987, 0.7262], ["O", 0.0056, 0.2392, 0.6546], ["O", 0.0053, 0.1526, 0.7699], ["Ba", 0.1838, 0.8787, 0.6751], ["O", 0.2937, 0.4683, 0.5131], ["Ba", 0.3489, 0.3306, 0.3355], ["Ba", 0.9811, 0.6921, 0.5587], ["Ba", 0.2143, 0.5854, 0.6123], ["O", 0.3484, 0.4695, 0.9025], ["O", 0.625, 0.4463, 0.3643], ["O", 0.7603, 0.6094, 0.4868], ["O", 0.9414, 0.4526, 0.3082], ["Ba", 0.3214, 0.7139, 0.4958], ["O", 0.2367, 0.9215, 0.2079], ["Ba", 0.2017, 0.1349, 0.2204], ["Ba", 0.3721, 0.6381, 0.2636], ["O", 0.3352, 0.7283, 0.6918], ["O", 0.7133, 0.5012, 0.6062], ["Ba", 0.4706, 0.3114, 0.9013], ["O", 0.4102, 0.2129, 0.2673], ["O", 0.0217, 0.6869, 0.8583], ["H", 0.2115, 0.8256, 0.2002], ["H", 0.6873, 0.1615, 0.1927], ["H", 0.1586, 0.628, 0.1806], ["H", 0.4161, 0.8181, 0.1782], ["H", 0.5396, 0.6702, 0.9012], ["H", 0.3445, 0.4883, 0.935], ["H", 0.9423, 0.9964, 0.9008], ["H", 0.9018, 0.298, 0.9256]]}, "definitions": "The barrier for holes is the channel's valence edge less the insulator's, and that for electrons is the insulator's conduction edge less the channel's. By our own rule, the glass's valence edge passes over one filled level for every 20 anions, which in oxides usually puts it 0.2 to 0.7 eV under the highest, and with nitrogen can put it further. Its conduction edge passes over up to as many empty levels that are spread over fewer than ten atoms.", "notes_on_the_results": {"why_null": "Most of this design's stacks have no gap, so charge can cross their interfaces and pin the line-up. The mean barriers are left null, as are those of each stack with no gap."}, "run_times": ["r²SCAN and HSE06 on the channel in our DFT code, 2 runs (3 to 12 atoms): 22 to 28 s each on 16 vCPUs (AMD EPYC, Intel Xeon).", "melt, quench and vibrations of the glass with PET-MAD, 6 runs (88 atoms): 935 to 1,506 s each on 4 vCPUs (AMD EPYC).", "r²SCAN relaxation of the glass in our DFT code, 6 runs (88 atoms): 201 to 2,735 s each on 16 vCPUs (AMD EPYC, Intel Xeon).", "levels of the glass in our DFT code, once with HSE06 and twice with dielectric-dependent PBE0, 6 runs (88 atoms): 299 to 526 s each on 16 vCPUs (AMD EPYC, Intel Xeon).", "melt and quench of the film with PET-MAD, 16 runs (110 atoms): 584 to 1,701 s each on 4 vCPUs (AMD EPYC, Intel Xeon).", "relaxation of the sheet on the film with PET-MAD and D3, 16 runs (146 atoms): 166 to 616 s each on 4 vCPUs (AMD EPYC).", "r²SCAN+rVV10 relaxation of the stack in our DFT code, 14 runs (146 atoms): 94 to 377 s each on 16 vCPUs (AMD EPYC, Intel Xeon).", "r²SCAN+rVV10 relaxation of the stack in our DFT code, with no result as it stopped with an error, 4 runs: 171 to 316 s each on 16 vCPUs (Intel Xeon)."]}